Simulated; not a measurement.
{"formula": "Cs2LiAsO4", "space_group": "Cmc2_1", "property": "electronic permittivity and Born charges", "method": {"name": "HSE06 perturbation theory, with the ions held, on the structure from r²SCAN", "program": "dft", "known_error": "In our tests of HSE06 on 19 crystals without moments, the electronic permittivity was typically 2% from the measured one, and at worst 35% too low."}, "notes": ["The indices and the reflectance, at normal incidence, hold well below the gap and above the vibrations, and the polarisability is by Clausius and Mossotti's relation. A single permittivity is a mean over directions, and the single index and the reflectance follow from the mean electronic permittivity. The principal indices are listed lowest first, and the birefringence is their spread.", "Tensors have x along a and y in the plane of a and b, and a Born tensor is that of the atom at its site's listed position, with a row for each direction of the field. An element's sites are numbered in the structure's order.", "The structure's stability wasn't tested in HSE06.", "The remaining notes are on the crystal's structure and ground state.", "The gap in r²SCAN is typically 20 to 30% too narrow, by our tests."], "structure": {"cell": {"a": 5.979, "b": 12.261, "c": 8.201}, "sites": [["Cs", "4a", 0, 0.0664, 0], ["Cs", "4a", 0, 0.3953, 0.1466], ["Li", "4a", 0, 0.2067, 0.4165], ["As", "4a", 0, 0.3017, 0.7023], ["O", "4a", 0, 0.1658, 0.6586], ["O", "4a", 0, 0.3619, 0.5152], ["O", "8b", 0.2321, 0.3383, 0.8073]], "relaxed_in": "r²SCAN", "starting_structure": "a measured one from the Crystallography Open Database"}, "values": {"electronic_permittivity": 2.68, "refractive_index": 1.64, "principal_refractive_indices": [1.634, 1.636, 1.643], "birefringence": 0.009, "reflectance_below_the_gap": 0.058, "electronic_polarisability_Å3_per_formula_unit": 12.9, "electronic_permittivity_tensor": [[2.7, 0, 0], [0, 2.67, 0], [0, 0, 2.68]], "born_charges_e": [{"site": "Cs1", "mean": 1.36, "tensor": [[1.44, 0, 0], [0, 1.31, -0.07], [0, -0.03, 1.33]]}, {"site": "Cs2", "mean": 1.35, "tensor": [[1.36, 0, 0], [0, 1.24, -0.03], [0, -0.01, 1.44]]}, {"site": "Li", "mean": 1.07, "tensor": [[1.18, 0, 0], [0, 0.87, 0.08], [0, 0.17, 1.18]]}, {"site": "As", "mean": 3.02, "tensor": [[3.03, 0, 0], [0, 3.02, -0.06], [0, -0.01, 3.02]]}, {"site": "O1", "mean": -1.71, "tensor": [[-1.47, 0, 0], [0, -2.2, -0.15], [0, -0.11, -1.48]]}, {"site": "O2", "mean": -1.7, "tensor": [[-1.45, 0, 0], [0, -1.57, 0.36], [0, 0.23, -2.07]]}, {"site": "O3", "mean": -1.7, "tensor": [[-2.05, -0.14, -0.38], [-0.15, -1.33, -0.07], [-0.4, -0.08, -1.71]]}]}, "ground_state": {"method": "r²SCAN", "program": "dft", "energy_above_hull_meV_per_atom": 0, "magnetic_order": "none"}, "run_times": {"this_property": ["HSE06 single point (16 atoms, 12 k-points): 14 s on 16 vCPUs (AMD EPYC).", "HSE06 DFPT permittivity and Born charges with their ground state (16 atoms, 12 k-points, further k-points of its own for the field's response): 52 s on 16 vCPUs (AMD EPYC).", "Together these used 18 vCPU-minutes."]}}